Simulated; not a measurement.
{"formula": "ZrS3", "space_group": "P2_1/m", "property": "the electronic and static permittivities, Born charges and optical vibrations at Γ", "method": {"name": "the dielectric response, starting from the crystal as relaxed in r²SCANh", "program": "our DFT code", "run_in": "r²SCANh", "as_run": ["Our DFT code calculated the response to a field and the vibrations at Γ by perturbation theory in r²SCANh, for the relaxed crystal. The force constants come from a coarser k-mesh than usual, and are corrected by the change that r²SCAN shows between the two."], "by_quantity": ["birefringence: r²SCANh, of the electrons alone, at long wavelengths; in size", "refractive index: r²SCANh, of the electrons alone, at long wavelengths"], "in_general": "Perturbation theory gives the electronic permittivity and, except in most magnets, the Born charges. Where it can't take the ground state's functional, another stands in. Harmonic vibrations give the ions' part. Against measurements, r²SCAN's electronic permittivity was typically 5% off (HSE06's 2%), at worst 31% high or 66% low, and the top frequency 3%. Across 120 crystals, r²SCAN's static permittivity was typically 4% off below 20, and 21% above. Our DFT code gives the electrons' response and force constants. A repeat uses VASP. Our own scripts take slopes where runs give only forces or Berry phases, impose symmetry and sum rules, find the modes, and apply Gonze and Lee's formulas.", "caveats": ["Those differ slightly, which adds to the error of any difference between the runs, and can by itself fail a check."]}, "notes": ["Our DFT code calculated the response to a field and the vibrations at Γ by perturbation theory in r²SCANh, for the relaxed crystal. The force constants come from a coarser k-mesh than usual, and are corrected by the change that r²SCAN shows between the two."], "values": {"electronic_permittivity": 6.24, "static_permittivity": 9.4, "refractive_index": 2.499, "birefringence": 0.569, "lowest_optical_vibration_at_Γ_in_cm⁻¹": 79, "highest_vibration_at_Γ_without_the_longitudinal_shift_in_cm⁻¹": 555, "highest_vibration_at_Γ_with_the_longitudinal_shift_in_cm⁻¹": 555}, "structure": {"cell": {"a": 5.183, "b": 3.644, "c": 9.247, "beta": 97.52}, "sites": [["Zr", "2e", 0.2149, 0.25, 0.3495], ["S", "2e", 0.024, 0.25, 0.8211], ["S", "2e", 0.6267, 0.25, 0.8215], ["S", "2e", 0.7377, 0.25, 0.4474]], "relaxed_in": "r²SCANh", "starting_structure": "a calculated one from the Materials Project"}, "notes_on_the_results": {"notes": ["Electronic permittivity ε∞, with the ions held: 7.51 along b, and from 4.72 to 6.50 in the plane of a and c, with a mean of 6.24. Well below the gap and above the vibrations, the mean gives a refractive index of 2.499, and the birefringence is 0.569. Light that passes straight through the layers has indices of 2.549 and 2.741, which differ by 0.192.", "Born charges in e, as means over directions: Zr +3.55 (principal values +2.05, +2.88 and +5.71), S1 −0.84 (principal values −1.66, −0.78 and −0.08), S2 −0.80 (principal values −1.66, −0.71 and −0.01), S3 −1.92 (principal values −2.39, −2.29 and −1.07).", "Static permittivity, with the ions free and the cell held: 14.3 along b, and from 5.21 to 8.59 in the plane of a and c, with a mean of 9.37. For a field straight across the layers it is 5.21. Of the 3.13 that the ions add to the mean, 2.23 comes from the vibration at 244 cm⁻¹ (kinetic energy 51% S and 49% Zr), 0.37 from that at 294 cm⁻¹ (60% S and 40% Zr) and 0.32 from that at 231 cm⁻¹ (99% S). The polar vibrations' mean frequency, weighted by what each adds and taken over inverse squares, is 250 cm⁻¹.", "Optical vibrations at Γ, without the longitudinal shift, run from 79 to 555 cm⁻¹, and number 21. The lowest one's kinetic energy is 74% S and 26% Zr, and the highest one's 99% S. With the field that a long polar wave brings, the polar vibrations reach 554 cm⁻¹ at most, so the highest frequency is still the 555 of one that isn't polar."]}, "run_times": {"this_calculation": ["Our DFT code, r²SCANh DFPT Γ-point phonons with their ground state (8 atoms, 50 k-points): 8.4 min on 16 vCPUs (AMD EPYC).", "Our DFT code, r²SCAN DFPT Γ-point phonons with their ground state, 2 runs (8 atoms): 9 s (50 k-points) and 10 s (96 k-points) on 16 vCPUs (AMD EPYC).", "Our DFT code, r²SCANh single point (8 atoms, 24 k-points): 8 s on 16 vCPUs (AMD EPYC).", "Our DFT code, r²SCANh DFPT permittivity and Born charges with their ground state (8 atoms, 24 k-points): 2.7 min on 16 vCPUs (AMD EPYC).", "Our DFT code, r²SCANh DFPT permittivity and Born charges with their ground state (8 atoms, 120 k-points): 6.6 min on 32 vCPUs (AMD EPYC).", "Our DFT code, r²SCAN DFPT permittivity and Born charges with their ground state (8 atoms, 24 k-points): 28 s on 4 vCPUs (AMD EPYC).", "Our DFT code, r²SCAN DFPT permittivity and Born charges with their ground state (8 atoms, 96 k-points, 96-point k-mesh for the density and further k-points of its own for the field's response): 27 s on 16 vCPUs (Intel Xeon).", "Together these used 6.8 vCPU-hours."]}}